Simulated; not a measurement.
{"formula": "La4AcN5", "space_group": "Immm", "property": "refractive index and optical absorption", "method": {"name": "r²SCAN by independent particles, moved to HSE06's gap, without excitons, local fields, phonons or spin–orbit coupling", "program": "dft"}, "notes": ["Optical spectrum by independent particles, in the DFT code with r²SCAN, without excitons, local fields, phonons or spin–orbit coupling. Every transition is moved up by 0.54 eV, which makes the least direct gap 0.62 eV, as in HSE06. That is also its band gap.", "Coordinates of k are in the reciprocal axes of the conventional cell."], "caution": "Some of these results are doubtful; see the notes after them.", "structure": {"cell": {"a": 3.781, "b": 5.353, "c": 18.934}, "sites": [["La", "4i", 0, 0, 0.2005], ["La", "4i", 0, 0, 0.3977], ["Ac", "2a", 0, 0, 0], ["N", "2d", 0.5, 0, 0.5], ["N", "4j", 0.5, 0, 0.1057], ["N", "4j", 0.5, 0, 0.3025]], "relaxed_in": "r²SCAN", "starting_structure": "a calculated one from the Alexandria database"}, "values": {"refractive_index_at_589_nm": null, "onset_of_direct_absorption_at_1_per_μm_eV": null}, "ground_state": {"method": "r²SCAN", "program": "dft", "energy_above_hull_meV_per_atom": 18, "magnetic_order": "none"}, "notes_on_the_results": {"notes": ["The unshifted direct gap is under 0.15 eV. The dipoles grow as one over that gap, and a shift doesn't shrink them, so the absorption near the edge can be far too high. So none of the figures in these notes is given as a value.", "The transition across r²SCAN's least direct gap, at the zone-boundary point k = (0, 0, 1), is forbidden or nearly so: its Kane energy 2|p|²/m is under 0.01 eV. The first one at that point whose mean Kane energy is 1 eV or more lies 0.34 eV higher.", "Averaged over polarisations, absorption reaches 1 per μm (10⁴ cm⁻¹) at 0.80 eV, which is 0.18 eV above the band gap of 0.62 eV, and 10 per μm at 1.25 eV. At 589 nm (2.10 eV) it is 17 per μm.", "Some polarisation reaches 1 per μm at 0.79 eV, and at 0.93 eV all of them do, a spread of 0.14 eV. By axis, it is first reached at 0.79 eV along a, 0.93 eV along b and 0.79 eV along c.", "Up to 8 eV, the mean ε₂, smoothed by 0.1 eV, has peaks of 5.4 at 1.4 eV and 6.9 at 6.2 eV.", "With the ions held, the mean permittivity is 9.65 in the static limit, for a long-wave index of 3.11 and a birefringence of 0.023. At 589 nm the mean refractive index is 2.64 (2.65 along a, 2.63 along b and 2.66 along c), with a birefringence of 0.026. That photon's energy lies above the direct gap, so the index there is the real part of a complex one, and can change fast with the wavelength. The mean index doesn't rise from 656 nm to 486, where it is 2.72 and 2.54, so it has no Abbe number.", "Sunlight (AM1.5G) offers 61.6 mA/cm² above the band gap of 0.62 eV, of which a film 500 nm thick on a mirror, with no reflection at its front, absorbs 54.8. With only the radiative loss of a perfect absorber with that gap, the film's efficiency would be 17.3%.", "The shift exceeds the gap that it corrects, so the strength of the absorption near the edge is uncertain. r²SCAN misplaces the f levels of La, so the transitions from or to them are unreliable.", "The remaining notes are on the crystal's structure and ground state.", "In r²SCAN, a gap as narrow as this crystal's is often half the real one, or less.", "Spin–orbit coupling takes the ground state's density of states at the Fermi level from 0.00 to 0.03 per eV per atom."], "on_the_method": {"known_error": "Our tests don't cover a spectrum that fails its checks."}}, "run_times": {"this_property": ["HSE06 single point with band energies, 2 runs (10 atoms, 100 k-points): 38 s (bands at 5 k-points) and 43 s (bands at 2 k-points) on 16 vCPUs (Intel Xeon).", "r²SCAN single point with independent-particle optics, 2 runs (10 atoms, 336 k-points): 90 s (1 k-point for the optics, 73 empty bands) and 26 min (98 empty bands, k·p interpolation between the k-points) on 4 vCPUs (Intel Xeon).", "Together these used 2.2 vCPU-hours."]}}